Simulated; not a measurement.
{"formula": "W7MoSe16", "space_group": "P-6m2", "property": "lattice thermal conductivity", "of": {"temperature_K": 300}, "method": {"name": "the phonons' Boltzmann equation with three-phonon, four-phonon and isotope scattering, and wave-like tunnelling between branches, on forces from r²SCAN+rVV10", "program": "The DFT code, phono3py 4.13 and FourPhonon 1.3, with our own scripts for the force constants", "known_error": "In our test of r²SCAN+rVV10 near 300 K on 14 crystals of layers or chains, and none of molecules, it was typically a factor of 1.4 from the measured value, and mostly too high."}, "notes": ["The conductivity is the ordered model's. Scattering by disorder is left out, so the disordered alloy's may be several times lower, above all where it mixes unlike masses.", "The conductivity is a mean over directions, for the perfect lattice as it is at 0 K, whether or not that survives to this temperature.", "The force constants were fitted to the forces in 58 randomly displaced supercells, with Born charges found by perturbation theory with r²SCAN.", "The strongest bonds set the cubic forces' share, which says little of a loosely held atom.", "The carriers' medians are weighted by the heat that each mode carries, and that of the free path needn't be the product of the other two. These medians follow whichever modes still carry the heat, so more scattering can raise them.", "Branches are counted from the lowest at each wavevector.", "The phonons' mesh has 405 wavevectors, and a listed mode's share of the heat is that of all its equivalent wavevectors together. The modes nearest Γ also stand for the longer waves that the mesh misses, so their shares, and those of the lowest frequencies, depend on the mesh.", "Tunnelling between branches is in the conductivity, and is left out of the shares of the heat and of the medians. Tunnelling isn't calculated again for any figure in grains, with one isotope or without four-phonon scattering.", "The grains' walls are taken to scatter every phonon.", "This cell is nearly made up of copies of a smaller one, whose branches it folds together, so tunnelling's share isn't settled. In our test, on structures that a learned potential relaxed and with its forces, practically pure MgO, Si and AlN in cells of 16 to 64 atoms got 11 to 25% less conductivity than in their own cells, and up to 22% of it counted as tunnelling, against under 1%.", "Wavevectors q are in the reciprocal axes of the conventional cell.", "The values leave out spin–orbit coupling."], "caution": "Some of these results are doubtful; see the notes after them.", "structure": {"cell": {"a": 6.602, "c": 13.143}, "sites": [["W", "1a", 0, 0, 0], ["W", "3j", 0.5, 0.5, 0], ["W", "3k", 0.8327, 0.1673, 0.5], ["Mo", "1d", "1/3", "2/3", 0.5], ["Se", "2g", 0, 0, 0.3737], ["Se", "2h", "1/3", "2/3", 0.1267], ["Se", "6n", 0.5001, 0.4999, 0.3734], ["Se", "6n", 0.8333, 0.1667, 0.1267]], "relaxed_in": "r²SCAN+rVV10", "starting_structure": "an ordered model of a disordered alloy, made by putting other elements into a structure from the Materials Project or the Crystallography Open Database and relaxing it with the learned potential PET-OMat"}, "values": {"conductivity_W_per_m_K": 32, "conductivity_by_axis_W_per_m_K": null, "isotopically_pure_conductivity_W_per_m_K": 34, "conductivity_in_100_nm_grains_W_per_m_K": 12, "lattice_thermal_diffusivity_mm2_per_s": 17, "isochoric_heat_capacity_MJ_per_m3_K": 1.85, "heat_carriers": {"median_free_path_nm": 180, "median_speed_km_per_s": 2.7, "median_lifetime_ps": 57, "percent_of_heat_capacity_that_carries_half_the_heat": 2.6}, "frequency_below_which_heat_is_carried_cm-1": {"50%": 59, "90%": 103}, "percent_of_heat_by_frequency_cm-1": {"0 to 40": 29, "40 to 60": 23, "60 to 80": 20, "80 to 100": 17, "100 to 120": 8, "over 120": 3}, "percent_of_heat_by_branch": {"1": 11, "2": 10, "3": 10, "4": 14, "5": 20, "6": 13, "7 to 72": 21}, "modes_that_carry_the_most_heat": [{"branch": 4, "at": "q = (1/9, 0, 1/5)", "equivalent_wavevectors": 12, "frequency_cm-1": 31, "speed_km_per_s": 4.5, "lifetime_ps": 150, "percent_of_heat": 4.0}, {"branch": 4, "at": "q = (1/9, 0, 0)", "equivalent_wavevectors": 6, "frequency_cm-1": 31, "speed_km_per_s": 4.6, "lifetime_ps": 170, "percent_of_heat": 2.9}, {"branch": 5, "at": "q = (1/9, 0, 2/5)", "equivalent_wavevectors": 12, "frequency_cm-1": 33, "speed_km_per_s": 4.0, "lifetime_ps": 120, "percent_of_heat": 2.2}, {"branch": 5, "at": "q = (2/9, 1/9, 2/5)", "equivalent_wavevectors": 24, "frequency_cm-1": 76, "speed_km_per_s": 3.6, "lifetime_ps": 70, "percent_of_heat": 2.0}, {"branch": 5, "at": "q = (2/9, 1/9, 1/5)", "equivalent_wavevectors": 24, "frequency_cm-1": 76, "speed_km_per_s": 3.7, "lifetime_ps": 65, "percent_of_heat": 2.0}, {"branch": 5, "at": "q = (1/9, 1/9, 1/5)", "equivalent_wavevectors": 12, "frequency_cm-1": 52, "speed_km_per_s": 4.2, "lifetime_ps": 82, "percent_of_heat": 1.7}, {"branch": 5, "at": "q = (2/9, 0, 1/5)", "equivalent_wavevectors": 12, "frequency_cm-1": 60, "speed_km_per_s": 4.2, "lifetime_ps": 84, "percent_of_heat": 1.6}, {"branch": 5, "at": "q = (1/9, 1/9, 2/5)", "equivalent_wavevectors": 12, "frequency_cm-1": 53, "speed_km_per_s": 4.1, "lifetime_ps": 69, "percent_of_heat": 1.3}], "heat_capacity_weighted_anharmonic_linewidth_percent_of_frequency": 0.22, "cubic_forces_at_classical_thermal_displacements_percent_of_harmonic": 12, "four_phonon_percent_of_heat_carrying_phonons_scattering": 2, "tunnelling_percent_of_conductivity": null}, "ground_state": {"method": "r²SCAN+rVV10", "program": "dft", "energy_above_hull_meV_per_atom": 0, "magnetic_order": "none"}, "notes_on_the_results": {"notes": ["The values by direction aren't settled, since the mesh of phonons is too coarse for them.", "The conductivity would be 2% higher without four-phonon scattering, and 16% lower in the relaxation-time approximation.", "Our own correction for the longest sound waves, which phono3py's mesh samples poorly, gives 5% of the conductivity.", "A separate calculation of its harmonic spectrum, by frozen waves, found no imaginary mode at its own wavevectors.", "The remaining notes are on the crystal's structure and ground state.", "At its size, the gap in r²SCAN+rVV10 is typically 20 to 40% too narrow, by our tests, and can be under half the real one."]}, "run_times": {"this_property": ["Drawing of randomly displaced supercells: 2 s on 4 vCPUs (Intel Xeon).", "r²SCAN+rVV10 single point, 62 runs: from 22 s (96 atoms, 3 k-points) to 88 s (120 atoms, 6 k-points) on 16 vCPUs (AMD EPYC), summing to 47 min.", "r²SCAN DFPT permittivity and Born charges with their ground state (24 atoms, 75 k-points, 75-point k-mesh for the density and further k-points of its own for the field's response): 4.0 min on 4 vCPUs (AMD EPYC 9R45).", "phono3py and FourPhonon, phonon Boltzmann transport with three-phonon scattering and randomly sampled four-phonon processes, after a fit of force constants to given forces (24 atoms, 405 three-phonon q-points): 5.6 min on 16 vCPUs (Intel Xeon).", "Together these used 14 vCPU-hours."]}}